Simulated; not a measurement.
{"formula": "LiLaTiO4", "space_group": "P4/nmm", "property": "orbital make-up of the electronic states", "method": {"name": "r²SCAN, with Löwdin's projections of the states", "program": "our DFT code", "known_error": "In our tests on 61 crystals, our DFT code and VASP agreed within 0.05 eV on a centre and 1 point on a share nine times in ten, but another choice of orbitals often changes a share by 10 to 60% of itself, and typically moves a centre by 0.1 eV, or by 0.3 for an early metal's d and 0.7 for a metal's p."}, "notes": ["Our DFT code projects the states on free atoms' orbitals, made orthogonal by Löwdin's method, and our own script averages over energy, so counts and shares are approximate.", "A shell's centre is the mean energy of the middle 80% of its filled states, over all its element's atoms, and its marks are the means around their 10% and 90% points. Its count includes its share of the bonds, so a formally empty shell has one too.", "What a shell has below the lowest energy that is counted, as in the 2s bands of N, O and F, is left out, so its count can be short.", "Energies are from the valence-band top, and states are counted down to −12 eV. A shell may have gaps between its marks, so its centre is a mean and needn't be a level. Weight in a distant band can pull a mark far out, and the centre too.", "The shares of the highest filled and the lowest empty state are means over any states that are degenerate with them. Those within 0.3 eV can differ, since a flatter band nearby can outweigh that state.", "The rest of the states lies in shells that aren't named, such as most elements' outer s, or in no orbital, as between the atoms. Most metals' empty p shells aren't projected on, so their neighbours' counts and shares take in part of that weight.", "The d shell of La is wide enough to take in part of the neighbours' states, so its weight in the filled states can be too high.", "The f shell of La is empty in the free atom, so its count is mixed in from other states, and its weight in the filled states depends much on the projection.", "The remaining notes are on the crystal's structure and ground state.", "The gap in r²SCAN is typically 20 to 30% too narrow, by our tests."], "values": {"filled_shells": {"La 5d": {"electrons_per_atom": 1.1, "centre_eV": -2.04, "lower_mark_eV": -3.8, "upper_mark_eV": -0.8}, "La 4f": {"electrons_per_atom": 0.2, "centre_eV": -1.17, "lower_mark_eV": -3.1, "upper_mark_eV": -0.3}, "Ti 3d": {"electrons_per_atom": 2.0, "centre_eV": -3.24, "lower_mark_eV": -4.0, "upper_mark_eV": -1.8}, "O 2p": {"electrons_per_atom": 4.9, "centre_eV": -2.05, "lower_mark_eV": -3.8, "upper_mark_eV": -0.5}}, "shares_within_0.3_eV_of_the_valence_band_top_percent": {"O 2p": 91, "La 4f": 2, "La 5d": 2, "Ti 3d": 1, "the rest": 4}, "shares_within_0.3_eV_of_the_conduction_band_bottom_percent": {"Ti 3d": 94, "O 2p": 3, "La 5d": 1, "La 4f": 1}, "shares_of_the_highest_filled_state_percent": {"O 2p": 91, "La 5d": 2, "La 4f": 1, "Ti 3d": 1, "the rest": 5}, "shares_of_the_lowest_empty_state_percent": {"Ti 3d": 97, "La 5d": 1, "La 4f": 1}}, "structure": {"origin_choice": 2, "cell": {"a": 3.746, "c": 12.233}, "sites": [["Li", "2a", 0.75, 0.25, 0], ["La", "2c", 0.25, 0.25, 0.3816], ["Ti", "2c", 0.25, 0.25, 0.7965], ["O", "2c", 0.25, 0.25, 0.5768], ["O", "2c", 0.25, 0.25, 0.9416], ["O", "4f", 0.75, 0.25, 0.2428]], "relaxed_in": "r²SCAN", "starting_structure": "a measured one from the Crystallography Open Database"}, "ground_state": {"method": "r²SCAN", "program": "our DFT code", "energy_above_hull_meV_per_atom": 23, "magnetic_order": "none"}, "run_times": {"this_property": ["Our DFT code, r²SCAN single point with density of states (14 atoms, 147 k-points, 1,125-point k-mesh for the density of states): 10 s on 16 vCPUs (AMD EPYC)."]}}